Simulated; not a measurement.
{"material": "amorphous In₅₆Sn₃₆Ge₈ oxide", "family": "amorphous oxide semiconductors", "design": {"base": "In", "second": "Sn", "second_percent": 36, "third": "Ge", "third_percent": 8, "fourth": null, "fourth_percent": 0}, "nominal_atomic_percent": {"Ge": 2.94, "In": 20.59, "O": 63.24, "Sn": 13.24}, "method": "One cell of this glass, which learned potentials quenched from the melt and DFT then relaxed. One cell's values scatter about the glass's. Springs kept the hot anions from pairing. So fast a quench leaves more disorder than a real glass has, and the composition may really crystallise or unmix. VASP then calculated the cells in r²SCAN+rVV10 at one k-point, without spin. A cell counts as relaxed if no force is over 0.15 eV/Å. A learned potential proposes how the ions follow a strain or a field, and directions in which it slides are pinned. That can leave one cell's modulus a fifth too high. The moduli are Voigt's averages, an upper bound. Neighbours are counted within 1.32 times the cation's usual distance to its three nearest anions, and their means are over the cations. The mean bond length averages each kind of bond's median. The formation energy is from the elements' crystals and molecules, whose runs had their own cutoff and k-meshes, with no correction. The electrons' responses are plain r²SCAN's. ε∞ is from our DFT code, by perturbation theory on a 3×3×3 mesh, with the cells as VASP had relaxed them. The ions' part of κ is VASP's, with Born charges from a finite field at one k-point. The spectrum is VASP's, of independent electrons on a 3×3×3 mesh, with the empty bands raised by HSE06's shift. Tauc's line is fitted where α is 30,000 to 200,000 per cm, and no gap is given where it ends well below the cells' lowest transitions. The index is at 633 nm, from our DFT code's ε∞, with that spectrum's dispersion.", "check_against_measurements": {"summary": "Against measurements on dense films and bulk glasses of oxides and oxynitrides, this method's mean error, and its root-mean-square error in a change, were: density 1% low and 5% (45 cases); Young's modulus 18% low and 21% (29 cases); index 1% high and 3% (34 cases); dielectric constant κ 3% low and 37% (76 cases); Tauc gap 13% low and 23% (31 cases, and 1 with no value). Over amorphous materials of all sorts, they were 1% high and 2% for 50 bond lengths, and 1% high and 13% for 53 coordination numbers. No formation energy or thermal conductivity was compared. Those cases had ε∞ from VASP's finite field at one k-point, so the index and κ with our DFT code's ε∞ haven't been compared with measurements.", "properties": {"density": {"bar": "met", "least_change_taken_as_resolved": "12%"}, "Young's modulus": {"bar": "missed, with an error in a change of 21% (23% among films), against a bar of 11% and 64% for predicting no change", "least_change_taken_as_resolved": "26%"}, "refractive index": {"bar": "missed, with an error in a change of 4.1% among films, against a bar of 3.5% and 19% for predicting no change", "least_change_taken_as_resolved": "7%"}, "dielectric constant κ": {"bar": "missed, with an error in a change of 37% (45% among films), against a bar of 15% and 90% for predicting no change", "least_change_taken_as_resolved": "57%"}, "mean bond length": {"bar": "missed, with an error in a change of 2.7% among films, against a bar of 2% and 22% for predicting no change", "least_change_taken_as_resolved": "4%"}, "mean coordination number": {"bar": "missed, with an error in a change of 13% (15% among films), against a bar of 10% and 69% for predicting no change", "least_change_taken_as_resolved": "17%"}}}, "atoms_in_the_cell": {"Ge": 3, "In": 20, "O": 62, "Sn": 13}, "density_g_per_cm3": 6.689, "youngs_modulus_gpa": 117.161, "mean_coordination": 5.667, "mean_bond_length_angstrom": 2.109, "formation_energy_ev_per_atom": -1.782, "static_dielectric_constant": 16.977, "refractive_index": 2.162, "bulk_modulus_gpa": 122.499, "shear_modulus_gpa": 43.697, "electronic_dielectric_constant": 4.391, "hse06_gap_between_levels_at_gamma_ev": 2.171, "failures": [], "structure_from_the_learned_potential": {"cubic_cell_side_angstrom": 10.794, "positions_angstrom": {"Ge": [[7.046, 4.128, 4.843], [5.584, 2.401, 9.103], [0.119, 8.946, 7.383]], "In": [[0.046, 8.64, 4.029], [6.683, 8.519, 8.116], [1.482, 8.178, 0.623], [7.39, 5.002, 0.092], [7.495, 10.554, 3.284], [2.224, 0.248, 5.983], [8.572, 0.161, 9.316], [10.017, 2.864, 3.36], [10.534, 5.924, 5.592], [2.444, 1.193, 2.943], [3.451, 8.862, 3.377], [9.36, 5.914, 2.622], [9.283, 0.707, 6.162], [4.885, 4.224, 2.816], [7.245, 2.009, 1.022], [4.688, 10.78, 0.325], [1.187, 0.563, 9.451], [6.099, 0.173, 6.266], [1.645, 5.692, 8.485], [9.627, 6.779, 9.451]], "O": [[4.488, 7.67, 4.702], [2.793, 2.898, 7.391], [10.115, 4.106, 6.607], [0.272, 7.254, 2.234], [1.86, 9.346, 7.203], [3.566, 2.681, 2.053], [6.853, 7.047, 6.502], [10.629, 1.897, 5.067], [1.864, 10.106, 4.131], [10.453, 9.877, 8.777], [3.004, 7.052, 7.482], [3.235, 4.963, 9.567], [3.142, 10.542, 9.459], [0.59, 1.728, 2.13], [0.255, 4.866, 3.773], [7.726, 10.278, 7.506], [8.503, 10.097, 0.515], [8.946, 1.813, 7.904], [5.867, 9.266, 10.308], [10.507, 7.22, 7.355], [8.552, 4.188, 4.056], [5.628, 3.081, 4.504], [1.624, 5.094, 6.408], [6.16, 6.636, 0.564], [3.292, 7.984, 10.226], [5.383, 6.867, 8.747], [5.94, 4.13, 9.214], [2.87, 7.383, 2.014], [8.725, 6.619, 0.713], [3.251, 5.121, 3.914], [4.335, 2.112, 10.301], [9.138, 7.078, 4.394], [10.098, 1.323, 10.477], [6.691, 9.45, 4.906], [2.409, 2.368, 4.827], [4.212, 0.731, 5.519], [3.469, 10.38, 1.991], [8.049, 5.542, 8.664], [5.525, 2.026, 7.405], [4.979, 9.454, 7.384], [7.314, 4.109, 6.59], [6.109, 0.511, 1.863], [8.534, 3.375, 10.194], [9.538, 4.057, 1.628], [8.193, 8.241, 9.47], [6.334, 5.591, 4.04], [1.544, 2.539, 10.198], [9.634, 9.955, 3.09], [7.067, 8.393, 2.598], [1.54, 7.185, 4.663], [10.282, 9.621, 5.89], [6.551, 3.83, 1.583], [0.915, 10.119, 0.572], [1.401, 4.603, 1.095], [0.853, 1.141, 7.322], [10.625, 4.628, 9.237], [4.046, 5.101, 1.151], [0.799, 7.177, 9.762], [4.608, 4.888, 6.368], [7.602, 1.095, 5.018], [8.721, 1.451, 2.33], [6.737, 1.295, 9.866]], "Sn": [[3.443, 8.827, 8.409], [6.154, 5.452, 7.589], [1.054, 2.995, 6.34], [8.926, 3.755, 8.179], [10.627, 3.366, 0.131], [3.223, 6.275, 5.62], [7.346, 8.35, 0.581], [1.748, 5.814, 2.745], [6.665, 7.537, 4.516], [4.413, 6.39, 10.475], [4.175, 2.782, 5.982], [10.132, 0.198, 1.444], [3.032, 3.547, 0.289]]}}, "structure_relaxed_by_dft": {"cubic_cell_side_angstrom": 10.782, "positions_angstrom": {"Ge": [[7.043, 4.096, 4.842], [5.566, 2.398, 9.081], [0.115, 8.929, 7.38]], "In": [[0.071, 8.64, 4.017], [6.679, 8.514, 8.095], [1.503, 8.187, 0.634], [7.386, 4.995, 0.099], [7.49, 10.552, 3.277], [2.218, 0.23, 5.978], [8.559, 0.162, 9.294], [10.006, 2.863, 3.355], [10.515, 5.913, 5.585], [2.443, 1.195, 2.943], [3.515, 8.876, 3.387], [9.352, 5.921, 2.613], [9.27, 0.705, 6.149], [4.88, 4.234, 2.816], [7.243, 2.007, 1.002], [4.682, 10.776, 0.318], [1.191, 0.568, 9.438], [6.086, 0.177, 6.241], [1.642, 5.679, 8.48], [9.619, 6.776, 9.448]], "O": [[4.506, 7.64, 4.702], [2.795, 2.881, 7.394], [10.1, 4.099, 6.608], [0.27, 7.256, 2.233], [1.858, 9.331, 7.218], [3.555, 2.686, 2.056], [6.859, 7.038, 6.491], [10.619, 1.894, 5.061], [1.873, 10.08, 4.123], [10.434, 9.865, 8.773], [3.0, 7.041, 7.48], [3.237, 4.948, 9.553], [3.137, 10.522, 9.46], [0.591, 1.734, 2.125], [0.251, 4.863, 3.764], [7.724, 10.266, 7.474], [8.498, 10.088, 0.507], [8.949, 1.808, 7.895], [5.854, 9.252, 10.295], [10.486, 7.201, 7.354], [8.554, 4.182, 4.063], [5.612, 3.068, 4.494], [1.623, 5.076, 6.403], [6.154, 6.629, 0.565], [3.294, 7.967, 10.225], [5.374, 6.868, 8.734], [5.93, 4.13, 9.2], [2.869, 7.4, 2.049], [8.719, 6.62, 0.707], [3.242, 5.109, 3.921], [4.322, 2.113, 10.289], [9.091, 7.075, 4.394], [10.081, 1.328, 10.468], [6.649, 9.442, 4.877], [2.4, 2.389, 4.818], [4.196, 0.722, 5.485], [3.467, 10.371, 1.983], [8.04, 5.542, 8.656], [5.511, 2.019, 7.381], [4.971, 9.457, 7.372], [7.303, 4.088, 6.595], [6.104, 0.507, 1.853], [8.501, 3.354, 10.179], [9.512, 4.061, 1.616], [8.185, 8.238, 9.451], [6.333, 5.57, 4.042], [1.544, 2.538, 10.182], [9.624, 9.946, 3.091], [7.072, 8.375, 2.587], [1.514, 7.166, 4.686], [10.283, 9.607, 5.878], [6.518, 3.817, 1.568], [0.915, 10.119, 0.573], [1.389, 4.591, 1.097], [0.851, 1.136, 7.317], [10.607, 4.614, 9.234], [4.009, 5.124, 1.172], [0.806, 7.172, 9.763], [4.601, 4.877, 6.368], [7.592, 1.117, 5.007], [8.708, 1.454, 2.328], [6.715, 1.276, 9.836]], "Sn": [[3.452, 8.811, 8.409], [6.148, 5.453, 7.577], [1.052, 2.988, 6.339], [8.901, 3.748, 8.169], [10.613, 3.358, 0.132], [3.219, 6.268, 5.619], [7.337, 8.346, 0.571], [1.754, 5.808, 2.738], [6.712, 7.519, 4.502], [4.414, 6.373, 10.46], [4.161, 2.78, 5.968], [10.12, 0.202, 1.444], [3.026, 3.546, 0.293]]}}, "run_times": ["r²SCAN response to a field in our DFT code, 4 runs (98 atoms): 26 to 34 s each on one H100."]}